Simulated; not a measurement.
{"reaction": "HfCl2(OiPr)2 → HfCl2(OiPr) + OiPr", "what": "Loss of OiPr from dichlorodiisopropoxohafnium as a radical, in the gas", "ligands": {"OiPr": "isopropoxo"}, "about": "Each species is calculated as one uncharged molecule in vacuum, in its lowest form found, whatever its form in a real solid, liquid or vapour. Molecules are chosen to fill series, and some have never been made.", "series": ["Loss of OiPr from MCl2(OiPr)2 as a radical, in the gas", "Loss of X from HfCl2X2 as a radical, in the gas", "Loss of OiPr from Hf(OiPr)2Z2 as a radical, in the gas", "Loss of OiPr from Hf(OiPr)ₙCl₄₋ₙ as a radical, in the gas"], "method": {"program": "The DFT code, in Gaussian basis sets, with all electrons and scalar relativity (X2C).", "structures": "Shapes, conformers and spins were searched with the learned potential OrbMol-v2. The lowest few of each spin were then relaxed in PBE0-D3(BJ), which also gave the harmonic vibrations. That used x2c-TZVPPall on C and H, and the energies' basis on other atoms.", "energies": "Single points on those structures, each with a search for lower electronic states, in x2c-TZVPPall (quadruple zeta from K on) with added diffuse functions, and with no counterpoise correction. Open shells are unrestricted, and so is a singlet where that lowers it. Each species has the spin that is lowest in ωB97M-V, which is the main method. ωB97M(2) is a double hybrid. Its second-order term can fail badly for a partly filled d shell, above all in the first row.", "CCSD(T)": "On restricted Hartree–Fock orbitals, in x2c-TZVPPall, plus MP2's change on going to x2c-QZVPPall with added diffuse functions. Hf to Hg instead have cc-pwCVTZ-PP and cc-pwCVQZ-PP, with core potentials. The valence is correlated, with any shells just under it, and the rest is frozen. It isn't extrapolated to a complete basis.", "thermal_terms": "An ideal gas at 1 bar, of rigid rotors with PBE0-D3(BJ)'s unscaled harmonic vibrations. The entropy of modes under about 100 cm⁻¹ is damped by Grimme's formula. Only one conformer counts, so entropies and free energies of floppy molecules are rough. All the methods share these terms, and the spin–orbit shift.", "charges_and_bond_orders": "Intrinsic charges and spin populations come from the DFT code's own form of intrinsic atomic orbitals, and bond orders are Wiberg–Mayer indices in similar orbitals.", "spin_orbit_coupling": "Its shift is that of self-consistent two-component PBE0, in a triple-zeta basis with spin–orbit core potentials on heavy atoms. A light degenerate radical has its first-order lowering instead, and a free F, Cl or Br atom has its hydride's shift plus that lowering (an atom's from the DFT code's built-in PBE atom)."}, "check_against_measurements": "This reaction counts as unchecked, as the check had too few cases like it. On 30 measured transition metals' bond enthalpies (nearly all to F, Cl or methyl, and none of them to Zr or Hf), ωB97M-V is off by a mean of 18 kJ/mol (4.8%), and passes the marks that were set beforehand.", "check_of_the_search": "Of 139 random reactions that were searched again, with 2.5 times the effort and other random starts, 0 of 263 species and 2 of 32 saddles came out over 4 kJ/mol lower. The largest fall in a barrier was 41 kJ/mol (13%). The reaction enthalpies moved by a mean of 0.1 kJ/mol (0.04%). That leaves out 1 whose repeat hadn't ended.", "products_less_reactants": {"enthalpy_at_298_K_kJ_per_mol": {"ωB97M-V": 511.7, "PBE0-D3(BJ)": 495.1, "r²SCAN-D4": 492.0, "ωB97M(2)": 518.5, "CCSD(T)": 528.6}, "agreement": "The 5 values agree on its sign. They span 37 kJ/mol, or 7% of ωB97M-V's.", "its_parts_kJ_per_mol": {"ωB97M-V electronic energy": 522.6, "spin–orbit shift": -0.4, "PBE0-D3(BJ) zero-point energy": -10.4, "heating to 298 K": -0.1}, "PBE0-D3(BJ)_entropy_at_298_K_J_per_mol_K": 186, "ωB97M-V_Gibbs_energy_at_1_bar_kJ_per_mol": {"298 K": 456, "500 K": 416, "700 K": 376}, "D3(BJ)_dispersion's_part_of_PBE0's_value_kJ_per_mol": 14.8}, "the_broken_bond_in_PBE0-D3(BJ)": {"ligand": "OiPr", "distances_Å": {"Hf–O": 1.879}, "bond_order": 1.1, "relaxed_force_constant_N_per_m": 447, "ligand's_intrinsic_charge_e": -0.29, "ligand's_Bader_charge_e": -0.6, "electronic_energy_to_part_the_unrelaxed_fragments_kJ_per_mol": 538, "their_relaxation_afterwards_kJ_per_mol": {"the rest": -27, "the ligand": -5}}, "ceilings_on_the_rate": {"method": "A rough ceiling, as no path was searched: the equilibrium constant, times the rate at which the two products would rejoin if every collision of hard spheres 5 Å across did so, and at most kT/h. A barrier to rejoining, a change of spin or the need to line up makes the real rate lower, perhaps by powers of ten. It's the forward rate alone, in the high-pressure limit, so a small molecule at a reactor's pressure can be far slower, and a surface far faster. The rates aren't checked against measurements, and an error of 10 kJ/mol changes one 8-fold at 300 °C. The methods share their entropies, whose error can be tenfold too, and isn't in the spread.", "200 °C": {"log10_of_the_rate_per_s": {"ωB97M-V": -36.8, "PBE0-D3(BJ)": -34.9, "r²SCAN-D4": -34.6, "ωB97M(2)": -37.5, "CCSD(T)": -38.6}, "spread_across_methods_in_powers_of_ten": 4.0, "in_ωB97M-V": {"set_by": "the products' parting", "ΔH_kJ_per_mol": 510, "log10_of_the_prefactor_of_exp(−ΔH/RT)_per_s": 19.5}}, "300 °C": {"log10_of_the_rate_per_s": {"ωB97M-V": -26.9, "PBE0-D3(BJ)": -25.4, "r²SCAN-D4": -25.1, "ωB97M(2)": -27.5, "CCSD(T)": -28.4}, "spread_across_methods_in_powers_of_ten": 3.3, "in_ωB97M-V": {"set_by": "the products' parting", "ΔH_kJ_per_mol": 509, "log10_of_the_prefactor_of_exp(−ΔH/RT)_per_s": 19.5}}, "400 °C": {"log10_of_the_rate_per_s": {"ωB97M-V": -19.9, "PBE0-D3(BJ)": -18.6, "r²SCAN-D4": -18.4, "ωB97M(2)": -20.5, "CCSD(T)": -21.2}, "spread_across_methods_in_powers_of_ten": 2.8, "in_ωB97M-V": {"set_by": "the products' parting", "ΔH_kJ_per_mol": 508, "log10_of_the_prefactor_of_exp(−ΔH/RT)_per_s": 19.5}}}, "species": [{"species": "HfCl2(OiPr)2", "name": "dichlorodiisopropoxohafnium", "formula": "C6H14Cl2HfO2", "spin": "singlet", "starts_relaxed": {"by the learned potential": 32, "by DFT, until clearly higher": 3}, "in_PBE0-D3(BJ)": {"bonds_to_the_centre": [{"ligand": "Cl", "count": 2, "distances_Å": {"Hf–Cl": 2.352}, "bond_order": 0.93, "relaxed_force_constant_N_per_m": 224, "ligand's_intrinsic_charge_e": -0.41}, {"ligand": "OiPr", "count": 2, "distances_Å": {"Hf–O": 1.879}, "bond_order": 1.1, "relaxed_force_constant_N_per_m": 447, "ligand's_intrinsic_charge_e": -0.29}], "angles_degrees": {"Cl–Hf–Cl": [112], "Cl–Hf–O": [109], "O–Hf–O": [110]}, "centre's_charge_e": {"intrinsic": 1.4, "Bader": 2.56}, "dipole_moment_D": 4.49, "highest_filled_level_eV": -8.35, "orbital_gap_eV": 7.84, "zero_point_energy_kJ_per_mol": 521.0, "entropy_at_298_K_J_per_mol_K": 567, "strongest_harmonic_infrared_bands_[cm⁻¹,km/mol]": [[1056, 144], [1178, 287], [1198, 211], [1228, 407], [3131, 105]], "atoms_Å": "Hf 0.000 0.000 0.000; Cl -1.437 0.856 1.654; Cl -0.766 -2.055 -0.848; C 1.224 3.293 -1.874; C 0.427 2.137 -2.442; C 1.164 1.407 -3.545; O 0.108 1.233 -1.414; H 2.174 2.934 -1.471; H 1.436 4.030 -2.650; H 0.671 3.784 -1.073; H -0.522 2.517 -2.837; H 0.572 0.568 -3.913; H 2.117 1.023 -3.173; H 1.367 2.079 -4.381; C 3.811 0.862 0.676; C 3.052 -0.367 1.132; C 3.632 -1.650 0.574; O 1.703 -0.260 0.750; H 3.806 0.925 -0.415; H 3.357 1.767 1.080; H 4.848 0.817 1.012; H 3.069 -0.412 2.227; H 3.047 -2.510 0.900; H 4.661 -1.782 0.912; H 3.627 -1.624 -0.518"}}, {"species": "HfCl2(OiPr)", "name": "dichloro(isopropoxo)hafnium", "formula": "C3H7Cl2HfO", "spin": "doublet", "⟨S²⟩_in_ωB97M-V": 0.751, "starts_relaxed": {"by the learned potential": 32, "by DFT, until clearly higher": 2}, "in_PBE0-D3(BJ)": {"bonds_to_the_centre": [{"ligand": "Cl", "count": 2, "distances_Å": {"Hf–Cl": 2.335}, "bond_order": 0.97, "relaxed_force_constant_N_per_m": 229, "ligand's_intrinsic_charge_e": -0.39}, {"ligand": "OiPr", "count": 1, "distances_Å": {"Hf–O": 1.865}, "bond_order": 1.17, "relaxed_force_constant_N_per_m": 478, "ligand's_intrinsic_charge_e": -0.26}], "angles_degrees": {"Cl–Hf–Cl": [125], "Cl–Hf–O": [117, 118]}, "centre's_charge_e": {"intrinsic": 1.05, "Bader": 1.98}, "centre's_intrinsic_spin_population": 1.05, "dipole_moment_D": 3.5, "highest_filled_level_eV": -5.46, "orbital_gap_eV": 3.47, "zero_point_energy_kJ_per_mol": 262.6, "entropy_at_298_K_J_per_mol_K": 453, "strongest_harmonic_infrared_bands_[cm⁻¹,km/mol]": [[377, 85], [1065, 113], [1183, 149], [1204, 321], [3135, 39]], "atoms_Å": "Hf 0.000 0.000 0.000; Cl -1.680 1.584 -0.352; Cl 2.099 0.028 -1.021; C 0.094 -3.704 1.584; C -0.663 -2.475 2.041; C -2.161 -2.688 2.075; O -0.362 -1.395 1.185; H -0.233 -4.000 0.585; H 1.166 -3.509 1.555; H -0.088 -4.536 2.266; H -0.316 -2.189 3.040; H -2.416 -3.487 2.772; H -2.526 -2.966 1.084; H -2.674 -1.778 2.391"}}, {"species": "OiPr", "name": "isopropoxyl radical", "formula": "C3H7O", "smiles": "CC(C)[O]", "spin": "doublet", "⟨S²⟩_in_ωB97M-V": 0.754}], "run_times": ["search over shapes, conformers and spins, with the learned potential OrbMol-v2, 3 runs (11 to 25 atoms): 14 to 156 s each on 4 vCPUs (AMD EPYC).", "PBE0-D3(BJ) relaxations and vibrations, in the DFT code (25 atoms): 495 s on 16 vCPUs (AMD EPYC).", "single points in four functionals, with PBE0's charges and bond orders, in the DFT code (25 atoms): 154 s on 16 vCPUs (AMD EPYC).", "PBE0-D3(BJ) relaxations and vibrations, in the DFT code (14 atoms): 560 s on 8 vCPUs (AMD EPYC).", "single points in four functionals, with PBE0's charges and bond orders, in the DFT code (14 atoms): 226 s on 8 vCPUs (AMD EPYC).", "PBE0-D3(BJ) relaxations and vibrations, in the DFT code (11 atoms): 35 s on 4 vCPUs (AMD EPYC).", "single points in four functionals, with PBE0's charges and bond orders, in the DFT code (11 atoms): 49 s on 4 vCPUs (AMD EPYC).", "PBE0 single points without and with spin–orbit coupling, in the DFT code, 2 runs (14 to 25 atoms): 41 to 93 s each on 8 vCPUs (AMD EPYC).", "CCSD(T) in a triple-zeta basis, and MP2 in a quadruple-zeta one, in the DFT code (25 atoms): 59 s on one H100.", "CCSD(T) in a triple-zeta basis, and MP2 in a quadruple-zeta one, in the DFT code, in which at least one calculation stopped for want of memory (14 atoms): 172 s on 16 vCPUs (AMD EPYC).", "CCSD(T) in a triple-zeta basis, and MP2 in a quadruple-zeta one, in the DFT code (14 atoms): 1,244 s on 32 vCPUs (AMD EPYC).", "PBE0 single points without and with spin–orbit coupling, in the DFT code (11 atoms): 33 s on 4 vCPUs (AMD EPYC).", "CCSD(T) in a triple-zeta basis, and MP2 in a quadruple-zeta one, in the DFT code (11 atoms): 95 s on 8 vCPUs (AMD EPYC).", "PBE0-D3(BJ) single points of the two unrelaxed fragments, in the DFT code (14 atoms): 31 s on 8 vCPUs (AMD EPYC)."]}